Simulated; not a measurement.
{"formula": "RbNpCl4", "space_group": "C2/c", "property": "magnetic ground state among collinear orders", "method": {"name": "r²SCAN+rVV10", "program": "dft", "known_error": "On compounds of Ce, Yb and the actinides in our tests, it told rightly whether a magnet has a net moment or is an antiferromagnet in 29 of 41, and gave moments to 30 of 43 that have no magnetic order."}, "notes": ["The moments are spins alone, and a site's is that within a sphere whose radius is about 0.4 of its atom's shortest bond.", "The values with spin–orbit coupling rest on a further run, with no atom moved and the spins started along c. All the others leave it out. A small change in an actinide's spin doesn't show that the coupling matters little.", "A partly filled 5f shell has several states in r²SCAN, and a calculation can end in one that is up to 0.1 eV per atom above the lowest, with another gap and another ranking of the magnetic orders.", "The moments on neptunium are the spins alone, without the orbital moment, which opposes the spin and is usually as large or larger. The real moments on neptunium, and their order, may be quite different, or they may vanish.", "r²SCAN puts the filled 5f levels of neptunium too high and the empty ones too low, so the real gap may be much wider than r²SCAN's, as it was by 1.5 to 2 eV in our tests of three dioxides.", "The ground state's two gaps alone don't show whether spin–orbit coupling has inverted the bands.", "With spin–orbit coupling a gap in r²SCAN+rVV10 is usually too narrow, unless the bands are inverted, so it needn't be nearer the real one than the gap without."], "caution": "Some of these results are doubtful; see the notes after them.", "values": {"magnetic_order": "ferromagnetic", "kind_of_order_is_decided_in_this_method": false, "net_moment_μB_per_formula_unit": 4.0, "magnetisation_T": 0.25, "site_moments_μB": {"Np": 3.7}, "with_spin_orbit": {"sizes_of_spin_moments_μB": {"Np": 3.57}, "net_spin_moment_μB_per_formula_unit": 3.88}, "without_it_on_the_same_k_points": {"sizes_of_spin_moments_μB": {"Np": 3.71}, "net_spin_moment_μB_per_formula_unit": 4.0}, "list_of_orders": [{"order": "spins opposed in none of the Np–Np pairs at 3.47 Å and all at 7.93 Å", "energy_meV_per_magnetic_atom": -0.4}, {"order": "parallel spins", "energy_meV_per_magnetic_atom": 0}, {"order": "spins opposed in none of the Np–Np pairs at 3.47 Å and half at 7.93 Å", "energy_meV_per_magnetic_atom": 0.9}, {"order": "spins opposed in half of the Np–Np pairs at 3.47 Å and none at 7.93 Å", "energy_meV_per_magnetic_atom": 17.5}, {"order": "spins opposed in all of the Np–Np pairs at 3.47 Å and half at 7.93 Å", "energy_meV_per_magnetic_atom": 33}]}, "structure": {"cell": {"a": 8.117, "b": 13.63, "c": 6.933, "beta": 102.98}, "sites": [["Rb", "4e", 0, 0.144, 0.25], ["Np", "4e", 0, 0.4966, 0.25], ["Cl", "8f", 0.0882, 0.3421, 0.5285], ["Cl", "8f", 0.2228, 0.0521, 0.931]], "relaxed_in": "r²SCAN+rVV10", "starting_structure": "a calculated one from the Alexandria database"}, "ground_state": {"method": "r²SCAN+rVV10", "program": "dft", "energy_above_hull_meV_per_atom": 110}, "notes_on_the_results": {"notes": ["By their coarse meshes of k-points, the list's energies can be several meV off.", "The magnetic order is undecided, since the lowest states are too close to rank with confidence. One of them has opposed spins and no net moment, and the values are for another.", "This is the lowest state found from nine collinear starts. The list's distances and energies, per Np, are from rougher runs with fewer k-points, on the structure relaxed from parallel spins. With the full k-points, and relaxed only where that promised a gain, the best other state lies within 0.1 meV per Np of it. The list leaves out further states, from +18.4 up."]}}